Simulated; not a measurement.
{"material": "amorphous SiO₂/largely crystalline HfO₂ with an oxide layer of 50% Al and 50% Ge", "family": "dipole layers between amorphous silica and largely crystalline hafnia", "design": {"dopant": "Ge", "codopant": "Al", "share": 50}, "added_cations_1e14_per_cm2": {"Al": 3.63, "Ge": 3.63}, "method": "Learned potentials made this structure. NEP89 quenched the two films, and PET-MAD relaxed them, and then, with every mass set to 25 u, melted the middle of the stack at 5000 K, held it at 3200 K for 4.5 ps, cooled it to 1400 K in 9 ps and then to 100 K, and relaxed it. r²SCAN at 500 eV (PAW, Γ point, dipole correction) then relaxed it for up to 12 steps, towards 0.12 eV/Å. Atoms tagged 0 stayed where the potentials put them, and those tagged 2 moved as one body. The undoped stacks' and crystalline oxides' values were calculated beforehand in the DFT code, with the same PAW files. A threshold shift is the vacuum step of a blank, which is the same stack with a layer of HfO₂, less this stack's.", "check_against_measurements": "This method missed its check: for six elements, differences between mean shifts were 0.32 V off, where 0.25 was allowed and predicting no change gives 0.44. That supports a large change's direction, and not its size. The other quantities are unchecked. Measured with Al alone, in other stacks: +40 mV for each 10¹⁴/cm² (Suarez-Segovia et al., IEEE Electron Device Letters), and +0.12 V for 0.56 nm of its oxide (Zheng et al., IEEE Transactions on Electron Devices, 2022). No measured shift was compared for Ge.", "limits": "There is no silicon channel, gate metal or fixed charge, and the layer was put at the interface by hand. The potentials have no explicit long-range electrostatics. PET-MAD's energies favour large dipoles more than r²SCAN's do, so it probably exaggerates differences between layers. The slab's free faces can set its gap. The melt's height is fixed by an assumed volume for each oxide, which the added thickness mostly repeats.", "note": "This is one small glass. Its step scatters from glass to glass by 0.6 to 1.2 V, depending on the layer, so only the mean of many is a prediction. A state's shares are as the DFT code divides it among the atoms, and another division would give other shares.", "zero_of_the_shifts": "The blank only adds HfO₂ to HfO₂, which should shift nothing, yet its vacuum step lies 0.26 ± 0.05 V from that of the stack with no layer, for an unknown cause. So the zero of these shifts is unsure by about that much, and those from the blank were mostly more negative than the measured ones.", "threshold_shift_of_all_cells_V": {"mean": 0.237, "standard_error": 0.084, "cells": 124, "mean_from_the_stack_with_no_layer": 0.502}, "r2SCAN": {"vacuum_step_hafnia_less_silica_eV": -2.403, "slab_gap_eV": 3.987, "highest_filled_state_shares": {"O": 0.97, "Si": 0.03, "Hf": 0.0, "Al": 0.0, "Ge": 0.0}, "lowest_empty_state_shares": {"O": 0.47, "Si": 0.0, "Hf": 0.46, "Al": 0.01, "Ge": 0.06}, "threshold_shift_V": 0.708, "largest_force_left_eV_per_angstrom": 0.085, "dopants": {"Al": {"effective_coordination_number": 3.78, "oxygen_bond_angstrom": 1.775, "share_of_its_oxygens_on_Si": 0.46, "share_of_its_oxygens_on_Hf": 0.38}, "Ge": {"effective_coordination_number": 4.13, "oxygen_bond_angstrom": 1.768, "share_of_its_oxygens_on_Si": 0.0, "share_of_its_oxygens_on_Hf": 0.67}}, "Si_O_Si_bridges": 44, "oxygens_on_one_Si": 8, "O_O_bonds": 0}, "structure_from_the_learned_potentials": {"cell_angstrom": [10.5, 10.5, 29.0], "elements": "O O O O O Si Si O O O O O O O Si O O Si O O O Si Si Si Si O O Si O O O Si O Si O O O O O O O Si O O O Si O Si O O Si Si O O Si O Si O O Si Si O O O Si O Si O O Si O Si O O O O Hf Hf O Hf Hf O O O O O O O O Hf O O Hf Hf O Hf O Hf Hf O O O Hf O Hf Hf O Hf O Hf O O O O Hf O Hf Hf O Hf O Hf O Hf O O O O O O O O O O O O O O O Hf Hf Hf O O O O O Al O O Ge Al O O O Al O Ge Al O Ge O O O O Ge", "tags": "0001000011000001111000010111010011111001001001101011111011010011100111102112122122111112222121222111112112221121221212221112111222121122212121121111111111111111111111", "positions_angstrom": [[8.595, 2.858, 5.305], [7.49, 2.323, 7.615], [4.572, 2.184, 7.899], [5.756, 8.815, 12.329], [8.938, 7.068, 8.556], [7.246, 3.088, 6.206], [4.482, 1.883, 6.31], [7.182, 4.684, 6.488], [7.688, 3.05, 11.769], [5.384, 10.371, 9.015], [0.291, 10.341, 7.969], [3.583, 8.041, 5.853], [9.866, 8.601, 6.263], [5.073, 6.066, 6.417], [10.054, 2.414, 5.907], [9.964, 4.597, 11.636], [1.924, 5.494, 12.127], [4.824, 1.41, 9.282], [3.39, 0.811, 9.874], [5.875, 2.416, 5.626], [7.478, 7.368, 6.455], [3.532, 6.531, 6.457], [8.811, 2.454, 8.537], [4.281, 8.196, 11.98], [6.568, 6.095, 6.992], [8.74, 3.744, 9.464], [1.489, 2.849, 16.182], [4.424, 1.168, 13.898], [2.935, 6.519, 7.978], [3.406, 4.883, 10.053], [10.207, 0.818, 5.569], [3.209, 9.513, 6.44], [2.963, 0.904, 13.318], [10.05, 8.784, 11.817], [2.405, 9.682, 15.445], [4.913, 10.348, 14.758], [9.004, 1.152, 9.452], [2.65, 5.409, 5.643], [6.499, 6.269, 8.612], [5.717, 2.246, 10.319], [4.184, 0.282, 6.065], [2.167, 3.931, 6.184], [0.977, 5.711, 9.695], [8.343, 9.506, 8.082], [10.048, 2.59, 7.517], [7.659, 6.816, 9.609], [5.63, 1.696, 12.937], [9.527, 10.202, 8.979], [7.815, 5.706, 10.788], [0.786, 3.398, 5.481], [3.478, 5.245, 11.655], [4.028, 9.24, 15.535], [9.991, 9.406, 10.301], [4.355, 6.592, 11.896], [0.562, 5.766, 11.285], [2.064, 4.099, 7.819], [3.871, 9.798, 9.385], [3.801, 8.662, 10.49], [1.741, 9.798, 5.845], [8.517, 4.242, 10.98], [8.673, 8.107, 7.287], [3.147, 9.31, 8.043], [10.455, 7.211, 11.671], [7.218, 8.226, 10.279], [7.158, 9.186, 11.6], [3.262, 2.797, 5.78], [2.335, 5.307, 8.889], [8.523, 8.861, 12.417], [7.179, 0.315, 11.392], [6.6, 1.817, 11.619], [0.566, 9.583, 12.756], [0.245, 10.005, 6.379], [3.943, 2.756, 23.628], [7.852, 2.576, 19.396], [8.386, 5.775, 15.942], [1.502, 2.756, 23.689], [6.277, 9.752, 18.017], [2.651, 4.505, 23.263], [9.151, 8.005, 21.675], [1.077, 2.973, 18.316], [0.062, 6.254, 22.165], [9.192, 9.76, 23.625], [2.504, 6.258, 19.913], [4.121, 7.651, 15.264], [10.03, 0.665, 15.083], [7.194, 2.953, 16.435], [5.34, 1.025, 18.27], [9.191, 2.759, 23.627], [6.75, 2.757, 23.682], [2.65, 1.005, 23.262], [6.431, 1.008, 21.864], [5.101, 6.262, 20.095], [7.897, 4.507, 23.256], [3.697, 4.546, 19.479], [1.501, 9.753, 23.688], [0.064, 2.757, 22.159], [9.154, 1.013, 21.671], [0.914, 6.244, 18.527], [3.718, 1.156, 19.544], [7.835, 9.99, 19.35], [5.151, 9.437, 19.873], [4.298, 3.447, 17.622], [2.65, 8.004, 23.265], [10.002, 1.846, 17.635], [3.14, 6.388, 16.353], [5.312, 6.257, 22.155], [6.427, 4.508, 21.865], [7.898, 8.006, 23.257], [7.685, 10.138, 16.626], [9.258, 0.98, 19.459], [3.903, 1.008, 21.677], [0.932, 6.339, 16.209], [6.751, 6.258, 23.68], [3.944, 9.76, 23.634], [1.887, 9.828, 17.52], [3.902, 8.011, 21.678], [3.646, 7.974, 19.551], [7.9, 1.008, 23.254], [1.179, 1.006, 21.873], [0.066, 9.755, 22.158], [10.25, 6.382, 20.122], [8.712, 4.478, 19.631], [2.528, 2.899, 19.797], [5.313, 2.757, 22.156], [4.34, 9.363, 17.149], [2.25, 7.786, 17.872], [10.362, 2.69, 20.044], [1.177, 4.508, 21.877], [1.503, 6.254, 23.695], [3.946, 6.257, 23.631], [5.062, 2.906, 20.023], [6.751, 9.758, 23.683], [10.461, 9.796, 17.386], [2.37, 1.23, 17.961], [9.148, 4.513, 21.672], [3.899, 4.511, 21.675], [9.192, 6.256, 23.636], [7.772, 6.344, 19.949], [1.179, 8.001, 21.876], [8.832, 8.12, 19.585], [5.312, 9.758, 22.159], [6.219, 2.83, 18.099], [6.553, 4.492, 14.303], [6.428, 8.008, 21.866], [2.648, 9.769, 19.479], [4.18, 4.133, 12.56], [9.708, 7.345, 17.887], [3.236, 3.251, 16.161], [9.431, 3.442, 14.959], [4.323, 2.465, 14.94], [9.722, 6.86, 16.136], [2.07, 9.907, 13.495], [3.662, 4.794, 15.314], [9.468, 8.323, 15.227], [10.23, 9.719, 20.048], [4.893, 4.068, 14.116], [4.539, 6.395, 17.864], [9.311, 9.903, 16.008], [10.305, 2.224, 15.815], [6.956, 7.83, 18.145], [7.903, 4.144, 15.337], [6.896, 4.754, 18.387], [3.214, 8.696, 13.045], [10.172, 4.569, 18.257], [2.242, 4.758, 17.906], [6.3, 6.347, 18.77]]}, "structure_after_r2SCAN": {"cell_angstrom": [10.5, 10.5, 29.0], "elements": "O O O O O Si Si O O O O O O O Si O O Si O O O Si Si Si Si O O Si O O O Si O Si O O O O O O O Si O O O Si O Si O O Si Si O O Si O Si O O Si Si O O O Si O Si O O Si O Si O O O O Hf Hf O Hf Hf O O O O O O O O Hf O O Hf Hf O Hf O Hf Hf O O O Hf O Hf Hf O Hf O Hf O O O O Hf O Hf Hf O Hf O Hf O Hf O O O O O O O O O O O O O O O Hf Hf Hf O O O O O Al O O Ge Al O O O Al O Ge Al O Ge O O O O Ge", "tags": "0001000011000001111000010111010011111001001001101011111011010011100111102112122122111112222121222111112112221121221212221112111222121122212121121111111111111111111111", "positions_angstrom": [[8.595, 2.858, 5.305], [7.49, 2.323, 7.615], [4.572, 2.184, 7.899], [5.825, 8.778, 12.342], [8.938, 7.068, 8.556], [7.246, 3.088, 6.206], [4.482, 1.883, 6.31], [7.182, 4.684, 6.488], [7.772, 3.034, 11.746], [5.446, 10.351, 8.933], [0.291, 10.341, 7.969], [3.583, 8.041, 5.853], [9.866, 8.601, 6.263], [5.073, 6.066, 6.417], [10.054, 2.414, 5.907], [9.999, 4.614, 11.639], [1.966, 5.481, 12.124], [4.893, 1.385, 9.248], [3.497, 0.768, 9.908], [5.875, 2.416, 5.626], [7.478, 7.368, 6.455], [3.532, 6.531, 6.457], [8.811, 2.454, 8.537], [4.361, 8.176, 11.942], [6.568, 6.095, 6.992], [8.775, 3.759, 9.448], [1.579, 2.916, 16.046], [4.509, 1.21, 13.804], [2.935, 6.519, 7.978], [3.425, 4.893, 10.032], [10.207, 0.818, 5.569], [3.209, 9.513, 6.44], [3.057, 0.938, 13.215], [10.098, 8.788, 11.797], [2.489, 9.725, 15.318], [5.011, 10.397, 14.664], [9.002, 1.153, 9.457], [2.65, 5.409, 5.643], [6.499, 6.269, 8.612], [5.827, 2.217, 10.253], [4.184, 0.282, 6.065], [2.167, 3.931, 6.184], [0.99, 5.72, 9.7], [8.343, 9.506, 8.082], [10.048, 2.59, 7.517], [7.669, 6.804, 9.599], [5.723, 1.743, 12.876], [9.527, 10.202, 8.979], [7.844, 5.703, 10.783], [0.786, 3.398, 5.481], [3.51, 5.235, 11.625], [4.109, 9.276, 15.394], [9.994, 9.394, 10.288], [4.393, 6.568, 11.925], [0.603, 5.771, 11.287], [2.064, 4.099, 7.819], [3.949, 9.77, 9.348], [3.929, 8.611, 10.436], [1.741, 9.798, 5.845], [8.566, 4.25, 10.961], [8.673, 8.107, 7.287], [3.147, 9.31, 8.043], [10.522, 7.222, 11.678], [7.246, 8.211, 10.282], [7.217, 9.163, 11.601], [3.262, 2.797, 5.78], [2.335, 5.307, 8.889], [8.582, 8.848, 12.419], [7.232, 0.285, 11.382], [6.695, 1.806, 11.561], [0.634, 9.615, 12.69], [0.245, 10.005, 6.379], [4.032, 2.818, 23.477], [7.957, 2.642, 19.239], [8.472, 5.822, 15.827], [1.59, 2.817, 23.538], [6.378, 9.81, 17.829], [2.739, 4.567, 23.112], [9.24, 8.066, 21.523], [1.168, 3.04, 18.174], [0.151, 6.316, 22.013], [9.28, 9.822, 23.474], [2.598, 6.321, 19.77], [4.218, 7.687, 15.157], [10.124, 0.732, 14.925], [7.307, 3.011, 16.293], [5.45, 1.073, 18.146], [9.28, 2.821, 23.476], [6.838, 2.819, 23.53], [2.738, 1.067, 23.111], [6.519, 1.069, 21.712], [5.2, 6.317, 19.951], [7.985, 4.568, 23.105], [3.797, 4.613, 19.332], [1.59, 9.815, 23.536], [0.153, 2.818, 22.007], [9.242, 1.075, 21.52], [1.007, 6.313, 18.39], [3.809, 1.237, 19.386], [7.926, 10.058, 19.176], [5.272, 9.459, 19.722], [4.391, 3.486, 17.495], [2.739, 8.066, 23.113], [10.096, 1.911, 17.474], [3.212, 6.426, 16.213], [5.401, 6.319, 22.003], [6.515, 4.569, 21.714], [7.986, 8.068, 23.105], [7.792, 10.212, 16.468], [9.354, 1.041, 19.29], [3.992, 1.069, 21.526], [1.009, 6.394, 16.08], [6.839, 6.319, 23.529], [4.032, 9.821, 23.483], [1.998, 9.883, 17.377], [3.99, 8.073, 21.526], [3.755, 8.039, 19.402], [7.988, 1.069, 23.103], [1.267, 1.068, 21.722], [0.154, 9.816, 22.007], [10.334, 6.453, 19.974], [8.792, 4.556, 19.485], [2.618, 2.97, 19.656], [5.401, 2.818, 22.004], [4.412, 9.424, 17.016], [2.348, 7.84, 17.735], [10.47, 2.725, 19.895], [1.265, 4.569, 21.726], [1.592, 6.316, 23.544], [4.035, 6.319, 23.48], [5.158, 2.973, 19.878], [6.84, 9.82, 23.531], [10.571, 9.858, 17.227], [2.466, 1.291, 17.818], [9.236, 4.575, 21.521], [3.988, 4.573, 21.523], [9.28, 6.318, 23.485], [7.85, 6.415, 19.788], [1.267, 8.063, 21.724], [8.909, 8.191, 19.433], [5.401, 9.82, 22.008], [6.326, 2.878, 17.946], [6.635, 4.539, 14.179], [6.517, 8.07, 21.714], [2.764, 9.836, 19.334], [4.223, 4.089, 12.477], [9.786, 7.41, 17.743], [3.324, 3.304, 16.038], [9.531, 3.515, 14.802], [4.409, 2.499, 14.85], [9.804, 6.915, 15.996], [2.145, 9.957, 13.389], [3.768, 4.838, 15.192], [9.556, 8.375, 15.086], [10.317, 9.78, 19.896], [4.983, 4.085, 14.005], [4.631, 6.438, 17.724], [9.418, 9.964, 15.85], [10.402, 2.288, 15.654], [7.027, 7.889, 17.976], [8.002, 4.203, 15.186], [6.967, 4.802, 18.261], [3.287, 8.738, 12.977], [10.267, 4.633, 18.137], [2.337, 4.826, 17.757], [6.374, 6.406, 18.604]]}, "run_times": ["melt and quench of 2 cells with the learned potential PET-MAD, 64 runs (166 atoms): 2,075 to 5,449 s each on 4 vCPUs (AMD EPYC, Intel Xeon).", "r²SCAN relaxation, 128 runs (166 atoms): 101 to 726 s each on 16 vCPUs (AMD EPYC, Intel Xeon).", "HSE06 single point, 4 runs (166 atoms): 355 to 490 s each on 16 vCPUs (AMD EPYC)."]}